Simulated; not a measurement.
{"formula": "Na3LiCrSbO6", "space_group": "C2", "property": "altermagnetism and spin splitting", "method": {"name": "r²SCAN+U (U = 1 eV on Cr)", "program": "dft", "known_error": "Its classing of a given order agreed with a second analysis for all 137 antiferromagnets in our tests, so it is as sure as the calculated order and structure."}, "notes": ["These values belong to the calculated collinear order, which may well not be the real one, and another order would have others.", "The values leave out spin–orbit coupling.", "The remaining notes are on the crystal's structure and ground state.", "In our tests on oxides, the gap in r²SCAN with a U missed measured ones by 0.5 eV on average, and was about as often too wide as too narrow.", "r²SCAN+U can choose the wrong magnetic order, or give one to a crystal that really has none."], "values": {"is_altermagnet": false, "largest_spin_moment_within_a_sphere_μB": 2.47}, "structure": {"cell": {"a": 5.267, "b": 9.122, "c": 5.613, "beta": 108.19}, "sites": [["Na", "2a", 0, 0, 0], ["Na", "2a", 0, 0.3152, 0], ["Na", "2a", 0, 0.6654, 0], ["Li", "2b", 0, 0.1591, 0.5], ["Cr", "2b", 0, 0.8268, 0.5], ["Sb", "2b", 0, 0.4925, 0.5], ["O", "4c", 0.2123, 0.6581, 0.7031], ["O", "4c", 0.2443, 0.3385, 0.7043], ["O", "4c", 0.249, 0.982, 0.7045]], "relaxed_in": "r²SCAN+U (U = 1 eV on Cr)", "starting_structure": "a calculated one from the Open Quantum Materials Database"}, "ground_state": {"method": "r²SCAN+U", "program": "dft", "energy_above_hull_meV_per_atom": 0, "magnetic_order": "antiferromagnetic"}, "notes_on_the_results": {"notes": ["In the calculated order, spins are opposed in 2/3 of the Cr–Cr pairs at 5.27 Å and in none at 5.61 Å. The real crystal's pattern can be another.", "It isn't an altermagnet, since a translation takes one spin's atoms to the other's, which makes the two spins' bands the same at every k-point. None of the orders that were searched is one."]}}